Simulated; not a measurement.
{"formula": "LaTe3", "space_group": "Cmcm", "property": "the elastic constants, and the bulk, shear and Young's moduli, in a hybrid", "method": {"name": "small strains in a hybrid, starting from the crystal as relaxed in B3LYP", "program": "dft", "run_in": "B3LYP", "as_run": ["The DFT code strained the relaxed crystal in B3LYP. Its stresses are corrected for a coarse k-mesh by runs of r²SCAN. r²SCAN has next to no gap there, so a second coarse mesh checks that correction. With unscreened exchange a metal's shear constants may be further off."], "by_quantity": ["elastic constant C₁₁, elastic constant C₁₂, elastic constant C₁₃, elastic constant C₃₃, elastic constant C₄₄, elastic constant C₆₆: B3LYP; from a calculation that gave no moduli"], "in_general": "The crystal is strained slightly along each independent direction, in the hybrid that relaxed it and its own magnetic order. Each cell's atoms are relaxed on a coarse k-mesh, and r²SCAN's change of stress on a fine one corrects for that, except in a magnetic or correlated insulator, or where a strain nearly closes r²SCAN's gap. The moduli are Hill's means at 0 K. The DFT code relaxes the crystal and each strained cell's atoms, and gives the stresses. Our own scripts combine them and fit the constants.", "caveats": ["Those differ slightly, which adds to the error of any difference between the runs, and can by itself fail a check."]}, "caution": "Some of these results are doubtful; see the notes after them.", "values": {"bulk_modulus_in_GPa": null, "shear_modulus_in_GPa": null, "Young's_modulus_in_GPa": null}, "structure": {"cell": {"a": 4.489, "b": 34.611, "c": 4.49}, "sites": [["La", "4c", 0, 0.1866, 0.25], ["Te", "4c", 0, 0.2855, 0.25], ["Te", "4c", 0, 0.6095, 0.25], ["Te", "4c", 0, 0.8905, 0.25]], "relaxed_in": "B3LYP", "starting_structure": "a calculated one from the Materials Project"}, "notes_on_the_results": {"notes": ["The DFT code strained the relaxed crystal in B3LYP. Its stresses are corrected for a coarse k-mesh by runs of r²SCAN. r²SCAN has next to no gap there, so a second coarse mesh checks that correction. With unscreened exchange a metal's shear constants may be further off.", "Elastic constants in GPa (atoms relaxed under strains of about 2%, x along a and y in the plane of a and b): C₁₁ = 66.3, C₁₂ = −0.7, C₁₃ = 37.1, C₂₂ = 0.3, C₂₃ = −0.5, C₃₃ = 61.2, C₄₄ = 0.1, C₅₅ = 29.8, C₆₆ = 0.0.", "Hill's mean would give a bulk modulus of 11.2 GPa and a shear modulus of 6.1 GPa. Those may be far off, and don't count as results, since the strain ε₆ costs too little to tell whether the crystal is mechanically stable.", "A strain moves atoms by up to 0.16 Å, so a constant may depend on the strain's size.", "With 72 k-points on the coarse mesh in place of 30, it isn't clearly stable either."], "on_the_method": {"caveats": ["With 72 k-points on the coarse mesh in place of 30, it isn't clearly stable either.", "Its layers, chains or molecules are all but unbound in this functional, so its volume probably depends on where the relaxation stopped."]}}, "run_times": {"this_calculation": ["r²SCAN relaxation in a fixed cell for the elastic constants, 7 runs (8 atoms, 15×15×15 k-mesh): from 3.9 min (5 steps) to 14 min (6 steps) on 16 vCPUs, summing to 59 min.", "B3LYP relaxation in a fixed cell for the elastic constants, 6 runs (8 atoms, 30 k-points): from 5.5 min (6 steps) to 10 min (7 steps) on 16 vCPUs, summing to 42 min.", "r²SCAN single point for the elastic constants, 12 runs (8 atoms): from 10 s (30 k-points) to 17 s (72 k-points) on 4 vCPUs (Intel Xeon), summing to 2.7 min.", "r²SCAN single point for the elastic constants, 6 runs (8 atoms, 15×15×15 k-mesh): 68 to 84 s each on 16 vCPUs (AMD EPYC), summing to 7.8 min.", "B3LYP single point for the elastic constants, 6 runs (8 atoms, 72 k-points): 2.4 to 9.5 min each on 32 vCPUs, summing to 27 min.", "Together these used 44 vCPU-hours."]}}